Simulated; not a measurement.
{"formula": "Fe2Si", "space_group": "P4/mmm", "property": "electric field gradients and quadrupole couplings", "method": {"name": "r²SCAN", "program": "dft", "known_error": "In our tests on 74 crystals, none a known magnet or with a U, 83 quadrupole couplings lay typically 10% from the measured ones, but small ones can be far off, and in four salts with nearly degenerate d orbitals Fe's Mössbauer splittings were mostly 1.6 to 3 times too large."}, "notes": ["The gradients are for atoms at rest. Vzz is the tensor's principal value of largest size. A site's number counts its element's sites in the structure's order.", "The gradients are those of the magnetic state, whose order, uneven filling of the orbitals or slight distortion can give a site a gradient or an asymmetry that the structure's symmetry forbids. Where it makes a site's atoms differ, the largest is given.", "The remaining notes are on the crystal's structure and ground state.", "r²SCAN puts the magnetic metals Cr, Fe and Co too low in energy beside many of their compounds, so one that has been made can seem unstable, most of all where that element is among its competing phases.", "r²SCAN can give a metal moments that are too large, or that the real one lacks, and can choose the wrong order."], "caution": "Some of these results are doubtful; see the notes after them.", "values": {"sites": {"Fe1": {"Vzz_1e21_V_per_m2": -2.3, "asymmetry": 0.0, "Vzz_axis": "along c"}, "Fe2": {"Vzz_1e21_V_per_m2": 2.97, "asymmetry": 0.0, "Vzz_axis": "along c"}, "Fe3": {"Vzz_1e21_V_per_m2": -0.96, "asymmetry": 0.0, "Vzz_axis": "along c"}, "Si": {"Vzz_1e21_V_per_m2": -0.37, "asymmetry": 0.0}}}, "structure": {"cell": {"a": 2.794, "c": 8.235}, "sites": [["Fe", "1a", 0, 0, 0], ["Fe", "1d", 0.5, 0.5, 0.5], ["Fe", "2g", 0, 0, 0.3264], ["Si", "2h", 0.5, 0.5, 0.1653]], "relaxed_in": "r²SCAN", "starting_structure": "a calculated one from the Alexandria database"}, "ground_state": {"method": "r²SCAN", "program": "dft", "energy_above_hull_meV_per_atom": 74, "magnetic_order": "ferrimagnetic"}, "notes_on_the_results": {"notes": ["By Löwdin's projections, Fe1's d orbitals hold 7.22 electrons, and dxy + dx²−y² − (dxz + dyz)/2 − dz² is −0.05, with z along the axis of Vzz; Fe2's d orbitals hold 6.70 electrons, and dxy + dx²−y² − (dxz + dyz)/2 − dz² is +0.07, with z along the axis of Vzz; Fe3's d orbitals hold 7.03 electrons, and dxy + dx²−y² − (dxz + dyz)/2 − dz² is −0.02, with z along the axis of Vzz. These counts move charge from anions to cations, so they compare only between sites with like neighbours, and to about 0.03 electron. A positive imbalance makes Vzz more positive, but uneven p orbitals, which aren't counted, often outweigh it.", "At Si, a coarser mesh of k-points may change the gradient by up to a quarter, or by 0.04 × 10²¹ V/m² where it is small.", "The remaining notes are on the crystal's structure and ground state.", "Another structure of this formula, one from the Materials Project in space group P-3m1, lies 55 meV per atom below the crystal."]}, "run_times": {"this_property": ["r²SCAN single point with electric field gradients, 2 runs (6 atoms, spin-polarised): 31 s (2,890 k-points) and 44 s (6,174 k-points) on 16 vCPUs.", "r²SCAN single point (6 atoms, 1,296 k-points, spin-polarised): 48 s on 4 vCPUs (AMD EPYC).", "Together these used 23 vCPU-minutes."]}}